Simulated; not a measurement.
{"formula": "BaNi2Si", "space_group": "Pmmn", "property": "dilute substitutional solute", "of": {"solute": "B", "on_the_site_of": "Si"}, "method": {"name": "r²SCAN supercell, relaxed in a fixed cell and corrected for its strain", "program": "dft", "known_error": "In pure non-magnetic metals, plain r²SCAN missed 22 measured heats of solution by 0.13 eV on average and up to 0.5, 32 changes of volume by 0.6 Å³ and up to 3.8, with transition metals' the worst, and 18 bindings with a vacancy by 0.07 eV and up to 0.2, and all three heats at saturation were 0.3 to 0.7 eV too high; no compound was checked."}, "notes": ["One atom of B took the place of one of Si in a supercell of 48 atoms that repeats every 9.7 Å, and the atoms were relaxed in the fixed cell."], "structure": {"origin_choice": 2, "cell": {"a": 4.028, "b": 6.523, "c": 6.021}, "sites": [["Ba", "2a", 0.25, 0.25, 0.1199], ["Ni", "4e", 0.25, 0.0653, 0.5939], ["Si", "2b", 0.25, 0.75, 0.4097]], "relaxed_in": "r²SCAN", "starting_structure": "a calculated one from the Open Quantum Materials Database"}, "values": {"replaces": "Si", "heat_of_solution_from_its_element_eV": 0.06, "chemical_potential_of_the_replaced_atom_for_that_heat_from_its_element_eV": -1.82, "heat_of_solution_at_saturation_eV": 1.03, "change_of_volume_Å3_per_solute_atom": -9.5}, "ground_state": {"method": "r²SCAN", "program": "dft", "energy_above_hull_meV_per_atom": 0, "magnetic_order": "none"}, "notes_on_the_results": {"notes": ["Its heat of solution on Si is 0.06 eV, counted from α-rhombohedral B (space group R-3m). That is for the growth of the host that favours the solute most, with a chemical potential, counted from the element at 0 K, of −1.82 eV for Si, in equilibrium with elemental Ni and solid Ba₂Ni₃ from OQMD. At saturation the heat on Si is 1.03 eV, with chemical potentials, counted from the elements at 0 K, of −0.64 eV for B and −1.50 eV for Si, in equilibrium with elemental Ba and solid BaNi₁₂B₆ from the Materials Project. The higher the heat at saturation, the less dissolves there. The other elements' sites weren't calculated, and may be cheaper.", "Relaxing moves the nearest atoms: 6 Ni by 0.11 Å inwards on average. The B ends 0.19 Å off the site, and as nearest neighbours has 6 Ni at 2.17 to 2.24 Å. By the cell's stress and the host's bulk modulus, each atom of B would shrink the crystal by 9.5 Å³, or 48% of a mean atom's volume. For the fixed cell's strain, 0.02 eV has been taken off its energy there. This state has no moments, and no run started with one on the solute.", "No site between the atoms was calculated, and B usually prefers one in a metal. The cell was relaxed again after the B had been pushed 0.3 Å off its place, so that no symmetry could hold it. That gained no more than 0.02 eV. A lower form may still have been missed. Zero-point motion and the entropy of vibrations are left out."]}, "run_times": {"this_property": ["Choice of a supercell: 3 s on 16 vCPUs (AMD EPYC).", "r²SCAN single point, 5 runs: from 15 s (8 atoms, 960 k-points) to 2.3 min (48 atoms, 160 k-points) on 16 vCPUs (AMD EPYC), summing to 4.0 min.", "r²SCAN relaxation in a fixed cell, 3 runs (48 atoms, 18 k-points): from 38 s (4 steps) to 69 s (6 steps) on 16 vCPUs (AMD EPYC), summing to 2.5 min.", "Together these used 1.7 vCPU-hours.", "Its runs, timed or not, include those on the perfect crystal, but not any shared ones behind its elements' energies and its competing phases."]}}